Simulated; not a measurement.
{"material": "amorphous SiO₂/largely crystalline HfO₂ with an oxide layer of 50% Ga and 50% Lu", "family": "dipole layers between amorphous silica and largely crystalline hafnia", "design": {"dopant": "Ga", "codopant": "Lu", "share": 50}, "added_cations_1e14_per_cm2": {"Ga": 3.63, "Lu": 3.63}, "method": "Learned potentials made this structure. NEP89 quenched the two films, and PET-MAD relaxed them, and then, with every mass set to 25 u, melted the middle of the stack at 5000 K, held it at 3200 K for 4.5 ps, cooled it to 1400 K in 9 ps and then to 100 K, and relaxed it. r²SCAN at 500 eV (PAW, Γ point, dipole correction) then relaxed it for up to 12 steps, towards 0.12 eV/Å. Atoms tagged 0 stayed where the potentials put them, and those tagged 2 moved as one body. The undoped stacks' and crystalline oxides' values were calculated beforehand in the DFT code, with the same PAW files. A threshold shift is the vacuum step of a blank, which is the same stack with a layer of HfO₂, less this stack's.", "check_against_measurements": "This method missed its check: for six elements, differences between mean shifts were 0.32 V off, where 0.25 was allowed and predicting no change gives 0.44. That supports a large change's direction, and not its size. The other quantities are unchecked. No measured shift was compared for Ga. No measured shift was compared for Lu.", "limits": "There is no silicon channel, gate metal or fixed charge, and the layer was put at the interface by hand. The potentials have no explicit long-range electrostatics. PET-MAD's energies favour large dipoles more than r²SCAN's do, so it probably exaggerates differences between layers. The slab's free faces can set its gap. The melt's height is fixed by an assumed volume for each oxide, which the added thickness mostly repeats.", "note": "This is one small glass. Its step scatters from glass to glass by 0.6 to 1.2 V, depending on the layer, so only the mean of many is a prediction. A state's shares are as the DFT code divides it among the atoms, and another division would give other shares.", "zero_of_the_shifts": "The blank only adds HfO₂ to HfO₂, which should shift nothing, yet its vacuum step lies 0.26 ± 0.05 V from that of the stack with no layer, for an unknown cause. So the zero of these shifts is unsure by about that much, and those from the blank were mostly more negative than the measured ones.", "threshold_shift_of_all_cells_V": {"mean": 0.022, "standard_error": 0.071, "cells": 127, "mean_from_the_stack_with_no_layer": 0.288}, "r2SCAN": {"vacuum_step_hafnia_less_silica_eV": -1.376, "slab_gap_eV": 4.239, "highest_filled_state_shares": {"Si": 0.0, "O": 0.95, "Hf": 0.05, "Lu": 0.0, "Ga": 0.0}, "lowest_empty_state_shares": {"Si": 0.03, "O": 0.54, "Hf": 0.22, "Lu": 0.04, "Ga": 0.17}, "threshold_shift_V": -0.599, "largest_force_left_eV_per_angstrom": 0.115, "dopants": {"Ga": {"effective_coordination_number": 4.14, "oxygen_bond_angstrom": 1.869, "share_of_its_oxygens_on_Si": 0.38, "share_of_its_oxygens_on_Hf": 0.69}, "Lu": {"effective_coordination_number": 5.16, "oxygen_bond_angstrom": 2.215, "share_of_its_oxygens_on_Si": 0.57, "share_of_its_oxygens_on_Hf": 0.52}}, "Si_O_Si_bridges": 40, "oxygens_on_one_Si": 16, "O_O_bonds": 0}, "structure_from_the_learned_potentials": {"cell_angstrom": [10.5, 10.5, 29.0], "elements": "Si Si O O O Si O Si Si O O Si O O Si O O O O O O Si O O Si Si Si Si O O O Si O O O O Si O Si O O O O O Si O O O Si O O Si O Si O O Si O O O Si O Si O O O O O Si O Si O O O O Hf O Hf O Hf O O Hf O Hf Hf O O Hf O O O Hf O Hf O Hf O O O Hf O Hf O Hf Hf O Hf O O O O O O O O O O O O Hf O O O O Hf Hf O O Hf O O O Hf Hf Hf O Hf O O Hf O O O O Lu O O O O Ga O O Ga Lu Lu O O O O Ga Lu Ga O", "tags": "01101100010001111011011010111101100111011111110010010011101000001100010021211111222212222112121221111122111221211121212122121212122221222111221111111111111111111111", "positions_angstrom": [[5.265, 9.789, 6.408], [7.596, 5.714, 9.484], [2.432, 7.353, 12.158], [4.364, 3.748, 6.813], [8.684, 5.143, 10.619], [1.131, 7.55, 13.13], [2.082, 4.79, 7.463], [4.171, 7.804, 8.421], [0.012, 1.104, 7.135], [3.671, 9.617, 11.919], [4.382, 6.175, 8.14], [0.307, 8.926, 6.143], [2.952, 1.602, 7.618], [9.089, 9.645, 12.877], [8.58, 9.312, 11.286], [8.611, 2.288, 12.788], [5.616, 3.46, 13.246], [5.263, 8.869, 7.785], [10.267, 7.407, 12.302], [7.121, 8.392, 14.272], [6.665, 4.502, 8.933], [3.759, 8.065, 11.589], [1.777, 2.932, 9.372], [0.81, 10.486, 6.246], [8.207, 9.646, 14.226], [8.231, 9.89, 6.38], [2.498, 9.182, 15.167], [6.604, 7.154, 11.941], [3.081, 3.529, 13.218], [5.791, 9.287, 16.418], [0.596, 0.721, 8.633], [2.252, 1.311, 16.906], [9.447, 2.528, 10.309], [3.448, 6.298, 5.772], [4.139, 8.991, 5.482], [7.163, 8.636, 11.637], [3.046, 0.564, 11.636], [6.908, 2.564, 10.802], [2.056, 1.378, 8.951], [7.434, 6.238, 13.021], [9.204, 8.448, 10.006], [1.713, 1.016, 12.388], [6.594, 6.537, 10.435], [1.054, 1.498, 17.961], [9.908, 4.055, 10.41], [4.262, 1.598, 11.923], [1.498, 8.148, 5.352], [10.365, 4.466, 8.94], [8.301, 1.871, 11.257], [6.758, 9.815, 5.721], [2.825, 8.132, 7.563], [5.898, 3.376, 9.856], [8.307, 6.558, 8.232], [2.994, 7.885, 5.955], [3.966, 7.926, 9.998], [2.825, 0.509, 10.02], [4.418, 3.17, 12.261], [8.932, 0.849, 6.772], [8.315, 0.324, 10.793], [9.318, 9.075, 5.454], [3.603, 5.219, 7.033], [0.397, 2.699, 7.024], [4.455, 2.186, 7.419], [5.073, 0.924, 6.582], [4.702, 3.943, 10.835], [0.278, 4.237, 11.764], [5.297, 2.321, 8.818], [10.45, 8.149, 7.562], [1.056, 3.74, 8.133], [5.043, 7.407, 12.383], [9.045, 8.014, 8.391], [8.076, 9.159, 7.813], [2.181, 5.684, 23.588], [2.141, 10.242, 16.363], [9.177, 5.684, 23.585], [7.331, 6.324, 15.32], [2.537, 4.779, 15.705], [3.96, 5.678, 19.578], [0.869, 6.75, 17.559], [5.762, 8.415, 18.326], [9.17, 2.875, 23.644], [2.176, 0.434, 23.594], [0.428, 1.726, 23.222], [0.432, 0.472, 21.639], [7.481, 0.568, 19.479], [9.183, 9.563, 22.125], [9.182, 0.435, 23.596], [0.427, 3.198, 21.836], [3.929, 6.974, 23.22], [7.596, 9.5, 18.152], [5.605, 4.459, 19.97], [5.678, 8.124, 23.648], [7.424, 5.756, 19.438], [5.674, 0.433, 23.581], [0.472, 5.31, 15.892], [7.437, 0.467, 21.638], [2.18, 4.311, 22.117], [9.226, 4.489, 20.033], [2.215, 4.587, 19.922], [2.161, 10.076, 19.92], [5.646, 3.052, 17.903], [5.753, 9.782, 19.964], [9.174, 4.309, 22.119], [7.415, 5.72, 21.638], [0.499, 5.747, 19.409], [4.06, 0.494, 19.513], [9.312, 6.608, 15.653], [5.672, 4.314, 22.121], [2.181, 2.876, 23.645], [9.159, 6.838, 19.217], [2.179, 8.126, 23.646], [1.331, 8.879, 14.086], [2.093, 7.139, 19.769], [2.208, 2.137, 15.501], [7.433, 8.444, 21.836], [9.108, 9.902, 20.097], [5.674, 5.682, 23.599], [2.693, 7.834, 16.091], [3.917, 0.465, 21.633], [10.476, 4.384, 17.718], [5.68, 9.555, 22.117], [5.671, 2.874, 23.645], [7.09, 6.887, 17.382], [3.93, 8.44, 21.828], [7.423, 4.098, 18.127], [3.924, 1.724, 23.214], [0.271, 0.361, 19.452], [3.926, 3.188, 21.82], [5.672, 1.776, 19.52], [7.428, 6.973, 23.222], [0.432, 8.444, 21.826], [0.433, 5.721, 21.633], [7.421, 3.194, 21.826], [2.173, 8.393, 18.249], [0.432, 6.978, 23.216], [2.18, 9.562, 22.119], [3.933, 5.717, 21.636], [3.828, 6.111, 16.344], [7.608, 4.478, 15.215], [4.365, 4.683, 17.74], [7.424, 1.728, 23.216], [9.184, 8.124, 23.648], [5.844, 6.989, 19.751], [7.059, 1.496, 17.407], [5.18, 2.949, 15.864], [7.086, 2.667, 14.357], [9.159, 1.746, 19.184], [3.87, 9.532, 14.43], [7.251, 0.468, 14.553], [3.998, 7.1, 18.062], [7.243, 10.452, 16.453], [0.992, 6.264, 14.117], [5.246, 6.728, 15.139], [3.582, 3.285, 15.054], [9.282, 8.035, 17.427], [0.975, 2.768, 13.232], [8.874, 9.555, 15.735], [3.966, 9.467, 18.281], [10.316, 3.993, 14.582], [3.617, 1.645, 17.82], [5.354, 8.623, 14.763], [9.559, 5.572, 13.012], [9.137, 3.412, 18.482], [0.347, 9.288, 18.202]]}, "structure_after_r2SCAN": {"cell_angstrom": [10.5, 10.5, 29.0], "elements": "Si Si O O O Si O Si Si O O Si O O Si O O O O O O Si O O Si Si Si Si O O O Si O O O O Si O Si O O O O O Si O O O Si O O Si O Si O O Si O O O Si O Si O O O O O Si O Si O O O O Hf O Hf O Hf O O Hf O Hf Hf O O Hf O O O Hf O Hf O Hf O O O Hf O Hf O Hf Hf O Hf O O O O O O O O O O O O Hf O O O O Hf Hf O O Hf O O O Hf Hf Hf O Hf O O Hf O O O O Lu O O O O Ga O O Ga Lu Lu O O O O Ga Lu Ga O", "tags": "01101100010001111011011010111101100111011111110010010011101000001100010021211111222212222112121221111122111221211121212122121212122221222111221111111111111111111111", "positions_angstrom": [[5.265, 9.789, 6.408], [7.587, 5.718, 9.472], [2.468, 7.416, 12.124], [4.364, 3.748, 6.813], [8.672, 5.154, 10.606], [1.158, 7.588, 13.079], [2.082, 4.79, 7.463], [4.171, 7.804, 8.421], [0.012, 1.104, 7.135], [3.796, 9.664, 11.872], [4.382, 6.175, 8.14], [0.307, 8.926, 6.143], [2.952, 1.602, 7.618], [9.109, 9.671, 12.778], [8.556, 9.347, 11.216], [8.612, 2.267, 12.74], [5.481, 3.613, 13.224], [5.263, 8.869, 7.785], [10.299, 7.408, 12.258], [7.167, 8.379, 14.184], [6.665, 4.502, 8.933], [3.803, 8.108, 11.572], [1.776, 2.929, 9.372], [0.81, 10.486, 6.246], [8.213, 9.658, 14.12], [8.231, 9.89, 6.38], [2.531, 9.236, 15.067], [6.618, 7.166, 11.904], [2.964, 3.556, 13.111], [5.816, 9.253, 16.287], [0.596, 0.721, 8.633], [2.205, 1.353, 16.786], [9.374, 2.538, 10.235], [3.448, 6.298, 5.772], [4.139, 8.991, 5.482], [7.155, 8.65, 11.573], [3.098, 0.582, 11.615], [6.852, 2.616, 10.848], [2.056, 1.378, 8.951], [7.447, 6.229, 12.956], [9.224, 8.472, 9.985], [1.754, 0.975, 12.377], [6.577, 6.548, 10.404], [0.972, 1.537, 17.798], [9.874, 4.047, 10.388], [4.275, 1.664, 11.898], [1.498, 8.148, 5.352], [10.365, 4.466, 8.94], [8.254, 1.884, 11.209], [6.758, 9.815, 5.721], [2.825, 8.132, 7.563], [5.867, 3.4, 9.844], [8.307, 6.558, 8.232], [2.994, 7.885, 5.955], [3.994, 7.926, 9.992], [2.844, 0.52, 10.01], [4.328, 3.255, 12.196], [8.932, 0.849, 6.772], [8.229, 0.346, 10.721], [9.318, 9.075, 5.454], [3.603, 5.219, 7.033], [0.397, 2.699, 7.024], [4.455, 2.186, 7.419], [5.073, 0.924, 6.582], [4.643, 3.995, 10.764], [0.248, 4.199, 11.733], [5.297, 2.321, 8.818], [10.45, 8.149, 7.562], [1.056, 3.74, 8.133], [5.072, 7.442, 12.389], [9.045, 8.014, 8.391], [8.076, 9.159, 7.813], [2.205, 5.706, 23.444], [2.14, 10.285, 16.255], [9.2, 5.706, 23.44], [7.329, 6.301, 15.239], [2.564, 4.779, 15.638], [3.997, 5.673, 19.431], [0.888, 6.779, 17.422], [5.77, 8.426, 18.205], [9.193, 2.896, 23.5], [2.199, 0.455, 23.45], [0.451, 1.747, 23.078], [0.455, 0.494, 21.494], [7.494, 0.576, 19.343], [9.207, 9.585, 21.98], [9.205, 0.457, 23.452], [0.45, 3.22, 21.692], [3.952, 6.996, 23.076], [7.61, 9.51, 18.017], [5.634, 4.466, 19.838], [5.702, 8.145, 23.503], [7.452, 5.772, 19.286], [5.698, 0.455, 23.436], [0.508, 5.333, 15.801], [7.46, 0.488, 21.494], [2.203, 4.333, 21.972], [9.25, 4.502, 19.896], [2.247, 4.595, 19.774], [2.172, 10.108, 19.763], [5.684, 3.054, 17.745], [5.771, 9.798, 19.826], [9.198, 4.331, 21.974], [7.438, 5.742, 21.494], [0.52, 5.772, 19.278], [4.068, 0.517, 19.367], [9.314, 6.599, 15.509], [5.695, 4.335, 21.976], [2.205, 2.898, 23.501], [9.187, 6.858, 19.091], [2.202, 8.148, 23.502], [1.35, 8.943, 13.999], [2.092, 7.169, 19.645], [2.156, 2.165, 15.372], [7.457, 8.466, 21.691], [9.121, 9.916, 19.954], [5.698, 5.703, 23.454], [2.732, 7.885, 15.977], [3.94, 0.486, 21.489], [10.507, 4.405, 17.612], [5.703, 9.577, 21.973], [5.695, 2.896, 23.501], [7.128, 6.878, 17.286], [3.953, 8.462, 21.683], [7.457, 4.096, 18.002], [3.947, 1.746, 23.07], [0.27, 0.37, 19.308], [3.949, 3.21, 21.675], [5.685, 1.784, 19.35], [7.452, 6.995, 23.078], [0.455, 8.466, 21.681], [0.457, 5.743, 21.489], [7.445, 3.216, 21.681], [2.188, 8.422, 18.127], [0.455, 6.999, 23.072], [2.204, 9.584, 21.974], [3.956, 5.739, 21.492], [3.832, 6.154, 16.221], [7.583, 4.45, 15.127], [4.47, 4.73, 17.576], [7.448, 1.749, 23.072], [9.207, 8.146, 23.504], [5.86, 6.995, 19.618], [7.098, 1.52, 17.244], [5.142, 2.854, 15.737], [6.981, 2.677, 14.245], [9.157, 1.763, 19.081], [3.912, 9.597, 14.358], [7.215, 0.454, 14.42], [3.995, 7.115, 17.952], [7.241, 10.455, 16.322], [1.067, 6.32, 14.085], [5.264, 6.736, 15.042], [3.559, 3.3, 14.927], [9.302, 8.042, 17.285], [0.884, 2.685, 13.204], [8.903, 9.605, 15.614], [3.991, 9.494, 18.138], [10.315, 4.032, 14.51], [3.547, 1.679, 17.719], [5.378, 8.623, 14.611], [9.576, 5.588, 12.975], [9.172, 3.414, 18.353], [0.352, 9.307, 18.062]]}, "run_times": ["melt and quench of 2 cells with the learned potential PET-MAD, 64 runs (164 atoms): 2,019 to 6,539 s each on 4 vCPUs (AMD EPYC, Intel Xeon).", "r²SCAN relaxation, 128 runs (164 atoms): 152 to 1,283 s each on 16 vCPUs (AMD EPYC, Intel Xeon).", "HSE06 single point, 3 runs (164 atoms): 629 to 732 s each on 16 vCPUs (AMD EPYC)."]}